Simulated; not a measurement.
{"formula": "Cu2CdSiSe3S", "space_group": "Cm", "property": "point defect", "of": {"defect": "Se on S's site"}, "method": {"name": "HSE06 supercell at one k-point, with the atoms held where r²SCAN left them after a search in PBEsol, and corrected for its size", "program": "VASP 6.6.1, with our DFT code for the band gap and the permittivities, and pydefect 0.10.1 for the correction"}, "notes": ["Charges from +2 to −2 were calculated, in a supercell of 48 atoms whose images lie 10.4 Å apart. There, at one mean-value k-point, away from Γ, VASP relaxed 15 defect structures with PBEsol, and then, with r²SCAN, the best at each charge that the defect held. A relaxation stops, often at its first step in the second functional, once it is predicted to gain under 4 meV more in the first or 8 meV in the second, and that gain is counted. One that runs out of steps may have up to 50 meV left. The size correction (after Kumagai and Oba) uses a static permittivity of 10.1 to 11.2 by axis.", "VASP then ran HSE06 on one of the defect's structures and on the perfect cell, with the atoms held. Those are the states that were stable in r²SCAN or might become so, and the hybrid hasn't tested any other charge. The valence-band top is the perfect cell's highest level, moved by r²SCAN's step from its k-point to the true top, and the gap of 1.7 eV is HSE06's by our DFT code.", "An electron that might trap itself beside it wasn't sought. Only the nearest neighbours are listed, so longer bonds may be left out.", "The remaining notes are on the crystal's structure and ground state.", "r²SCAN puts Cu's and Ag's filled d levels too high, so such a compound's gap is typically 0.6 to 1.1 eV too narrow, and can close."], "values": {"host_band_gap_eV": 1.67, "stable_charges": [0], "transition_levels": []}, "structure": {"cell": {"a": 7.996, "b": 8.022, "c": 6.658, "beta": 126.3}, "sites": [["Cu", "4b", 0, 0.2357, 0], ["Cd", "2a", 0.4883, 0, 0.4791], ["Si", "2a", 0.9994, 0, 0.4806], ["Se", "2a", 0.6423, 0, 0.2172], ["Se", "4b", 0.1274, 0.2235, 0.7484], ["S", "2a", 0.0897, 0, 0.2321]], "relaxed_in": "r²SCAN", "starting_structure": "a calculated one from the Open Quantum Materials Database"}, "ground_state": {"method": "r²SCAN", "program": "our DFT code", "energy_above_hull_meV_per_atom": 7, "magnetic_order": "none"}, "notes_on_the_results": {"notes": ["The defect is neutral at every Fermi level, with no level found in the gap. No positive state was found to be stable in the gap. No negative state was found to be stable in the gap.", "Counting from the valence-band top, the study from r²SCAN's energies, in the same gap, has no level in the gap.", "At a charge of 0, it has 1 Si at 2.30 Å, 2 Cu at 2.39 Å and 1 Cd at 2.65 Å, where S had 1 Si at 2.16 Å, 2 Cu at 2.27 Å and 1 Cd at 2.58 Å."], "on_the_method": {"known_error": "This sort of defect wasn't checked systematically, but donors' levels deeper than 0.1 eV were 0.3 eV from measured ones on average, and anion vacancies' 0.5 eV."}}, "run_times": {"this_property": ["Our DFT code, r²SCAN single point (8 atoms, 60 k-points): 9 s on 4 vCPUs (AMD EPYC).", "Our DFT code, HSE06 single point with band energies (8 atoms, 100 k-points, bands at 2 k-points): 2.0 min on 16 vCPUs (Intel Xeon).", "Our DFT code, r²SCAN single point with band energies (8 atoms, 5×5×5 k-mesh, bands at 4 k-points): 28 s on 4 vCPUs (Intel Xeon).", "Our DFT code, r²SCAN DFPT Γ-point phonons, permittivity and Born charges with their ground state (8 atoms, 128 k-points, 432-point k-mesh for the density and further k-points of its own for the field's response): 2.2 min on 16 vCPUs (AMD EPYC).", "pydefect, finite-size charge corrections, 12 runs: 2 to 4 s each on 4 vCPUs (Intel Xeon), summing to 39 s.", "Its runs, timed or not, include those on the perfect crystal, and the semilocal search for the defect's structures."]}}